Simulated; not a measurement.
{"formula": "LaRhPb", "space_group": "P-62m", "property": "orbital make-up of the electronic states", "method": {"name": "r²SCAN, with Löwdin's projections of the states", "program": "our DFT code", "known_error": "In our tests on 61 crystals, our DFT code and VASP agreed within 0.05 eV on a centre and 1 point on a share nine times in ten, but another choice of orbitals often changes a share by 10 to 60% of itself, and typically moves a centre by 0.1 eV, or by 0.3 for an early metal's d and 0.7 for a metal's p."}, "notes": ["Our DFT code projects the states on free atoms' orbitals, made orthogonal by Löwdin's method, and our own script averages over energy, so counts and shares are approximate.", "A shell's centre is the mean energy of the middle 80% of its filled states, over all its element's atoms, and its marks are the means around their 10% and 90% points. Its count includes its share of the bonds, so a formally empty shell has one too.", "Energies are from the Fermi level, and states are counted down to −12 eV, or −17 for La 5d, Pb 6s and Pb 6p. A shell may have gaps between its marks, so its centre is a mean and needn't be a level. Weight in a distant band can pull a mark far out, and the centre too.", "Densities of states are of both spins, and are converged to about 5%, except beside narrow peaks and in dips. Those at the Fermi level are averaged over about 0.1 eV, so beside a steep edge they take in its tail.", "The rest of the states lies in shells that aren't named, such as most elements' outer s, or in no orbital, as between the atoms. Most metals' empty p shells aren't projected on, so their neighbours' counts and shares take in part of that weight.", "The d shell of La is wide enough to take in part of the neighbours' states, so its weight in the filled states and at the Fermi level can be too high.", "The f shell of La is empty in the free atom, so its count is mixed in from other states, and its weight in the filled states and at the Fermi level depends much on the projection.", "These states are calculated without spin–orbit coupling, which would split Pb 6p."], "values": {"filled_shells": {"La 5d": {"electrons_per_atom": 2.1, "centre_eV": -2.11, "lower_mark_eV": -6.1, "upper_mark_eV": -0.3}, "La 4f": {"electrons_per_atom": 0.2, "centre_eV": -1.45, "lower_mark_eV": -3.1, "upper_mark_eV": -0.2}, "Rh 4d": {"electrons_per_atom": 8.4, "centre_eV": -2.03, "lower_mark_eV": -3.1, "upper_mark_eV": -1.1}, "Pb 6s": {"electrons_per_atom": 1.5, "centre_eV": -8.8, "lower_mark_eV": -10.0, "upper_mark_eV": -5.7}, "Pb 6p": {"electrons_per_atom": 2.6, "centre_eV": -2.4, "lower_mark_eV": -4.9, "upper_mark_eV": -0.3}}, "states_at_the_fermi_level_per_eV_per_atom": 0.95, "mean_states_per_eV_per_atom_in_ranges_from_the_fermi_level": {"−1.5 to 0 eV": 0.76, "−0.3 to 0 eV": 0.79, "0 to 0.3 eV": 0.59, "0 to 1.5 eV": 0.48}, "shares_at_the_fermi_level_percent": {"La 5d": 34, "Pb 6p": 32, "Rh 4d": 22, "La 4f": 5, "Pb 6s": 1, "the rest": 7}, "states_at_the_fermi_level_per_eV_per_atom_of_its_element": {"La 5d": 0.96, "La 4f": 0.14, "Rh 4d": 0.63, "Pb 6s": 0.023, "Pb 6p": 0.92}}, "structure": {"cell": {"a": 7.698, "c": 4.21}, "sites": [["La", "3f", 0.4124, 0, 0], ["Rh", "1a", 0, 0, 0], ["Rh", "2d", "1/3", "2/3", 0.5], ["Pb", "3g", 0.7479, 0, 0.5]], "relaxed_in": "r²SCAN", "starting_structure": "a calculated one from the Open Quantum Materials Database"}, "ground_state": {"method": "r²SCAN", "program": "our DFT code", "energy_above_hull_meV_per_atom": 0, "magnetic_order": "none"}, "notes_on_the_results": {"notes": ["Within 1.5 eV of the Fermi level the density of states, per eV and atom and averaged over about 0.1 eV, is highest (1.34) at the lower end of that range. Within 1.5 eV of the Fermi level it is lowest (0.26) at +0.60 eV."]}, "run_times": {"this_property": ["Our DFT code, r²SCAN single point with density of states (9 atoms, 324 k-points, 1,600-point k-mesh for the density of states): 39 s on 16 vCPUs (Intel Xeon)."]}}